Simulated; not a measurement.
{"formula": "NaPb2IO6", "space_group": "P2_1/c", "property": "band gap", "method": {"name": "HSE06, without phonons or spin–orbit coupling, but for the values that name the coupling", "program": "dft", "known_error": "In our tests on ten halides of Tl or Pb, HSE06 without spin–orbit coupling missed the measured gap by 0.3 eV on average, either way."}, "notes": ["HSE06's band edges were sought on its k-mesh, at points where the ground state's bands lie at or near their edges, and where its own levels pointed to a narrower gap. So a place that symmetry doesn't fix is usually taken from those bands, and is only rough.", "The change that spin–orbit coupling makes to the gap is from HSE06 made self-consistent with it.", "In our tests on five halides of Tl or Pb, HSE06's gap with the coupling was 0.4 to 1.0 eV narrower than the measured one.", "Coordinates of k are in the reciprocal axes of the conventional cell."], "structure": {"cell": {"a": 6.023, "b": 5.687, "c": 10.15, "beta": 125.73}, "sites": [["Na", "2a", 0, 0, 0], ["Pb", "4e", 0.2652, 0.0142, 0.7589], ["I", "2d", 0.5, 0, 0.5], ["O", "4e", 0.2077, 0.0363, 0.2796], ["O", "4e", 0.3233, 0.2057, 0.5577], ["O", "4e", 0.3306, 0.7373, 0.5204]], "relaxed_in": "r²SCAN", "starting_structure": "a calculated one from the Materials Project"}, "values": {"band_gap_eV": 4.35, "gap_type": "indirect", "valence_top_at": "near k = (0.23, 0.47, −0.28)", "conduction_bottom_at": "Γ", "least_direct_gap_eV": 4.43, "least_direct_gap_at": "Γ", "band_gap_with_spin_orbit_eV": 4.03, "least_direct_gap_with_spin_orbit_eV": 4.11}, "ground_state": {"method": "r²SCAN", "program": "dft", "energy_above_hull_meV_per_atom": 0, "band_gap_eV": 3.42, "band_gap_with_spin_orbit_eV": 3.26, "magnetic_order": "none"}, "run_times": {"this_property": ["HSE06 single point with band energies, 2 runs (20 atoms): 20 s (18 k-points, bands at 2 k-points) and 30 s (24 k-points, bands at 6 k-points) on 16 vCPUs (AMD EPYC).", "HSE06+SOC single point with band energies (20 atoms, 18 k-points, bands at 2 k-points): 91 s on 32 vCPUs (AMD EPYC).", "Together these used 62 vCPU-minutes."]}}